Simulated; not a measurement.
{"formula": "Ba2In3Sn2", "space_group": "C2/m", "property": "Bader charges", "method": {"name": "r²SCAN, with Bader's analysis of the density", "program": "our DFT code", "known_error": "In our tests on over 100 crystals, our DFT code's and VASP's mean charges of an element differed by 0.01 e in the median, and by about 0.3 e at most, in perchlorates, where our DFT code's match a calculation with all the electrons."}, "notes": ["Sites are numbered by element in the order of the structure's list, and are given only where an element's atoms differ by 0.05 e or more.", "A Bader charge is not an oxidation state: in a salt it's usually smaller, and in an alloy it also counts how the atoms share the space.", "Our own script averages the atoms' charges, and gives any maximum of the density on a bond between two like atoms of a non-metal or metalloid to those atoms.", "Electrons between the atoms, as in an electride, count as an atom's unless the density has a maximum there.", "The values leave out spin–orbit coupling."], "values": {"mean_charges_e": {"Ba": 1.2, "In": -0.31, "Sn": -0.73}, "charges_of_unlike_sites_e": {"In1": -0.47, "In2": -0.23}, "mean_basin_volumes_Å3": {"Ba": 29.8, "In": 31.5, "Sn": 36.2}}, "structure": {"cell": {"a": 12.278, "b": 4.906, "c": 7.964, "beta": 109.33}, "sites": [["Ba", "4i", 0.3574, 0, 0.2197], ["In", "2a", 0, 0, 0], ["In", "4i", 0.0984, 0, 0.4265], ["Sn", "4i", 0.3378, 0, 0.7324]], "relaxed_in": "r²SCAN", "starting_structure": "a calculated one from the Alexandria database"}, "ground_state": {"method": "r²SCAN", "program": "our DFT code", "energy_above_hull_meV_per_atom": 65, "magnetic_order": "none"}, "run_times": {"this_property": ["Our DFT code, r²SCAN single point with Bader charges (7 atoms, 480 k-points): 14 s on 16 vCPUs (AMD EPYC)."]}}